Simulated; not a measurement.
{"subject": "Diffusion of B along the Σ5 (210)[001] symmetric tilt boundary of Au (fcc)", "series": ["Solutes and the host's own atoms diffusing along the Σ5 (210)[001] symmetric tilt boundary of Au (fcc), in which the moving element changes", "Diffusion of B along grain boundaries of Au (fcc), in which the boundary changes", "Diffusion of B along the Σ5 (210)[001] symmetric tilt boundary of metals, in which the host changes"], "method": "Plane-wave PAW r²SCAN, at a cutoff of 420 eV, with no spin–orbit coupling, zero-point energy, tunnelling or entropy. The periodic cell has 116 sites and one defect, 8.2 Å from its images. Its size is fixed, as are the atoms at its second boundary, 13.7 Å away. The perfect crystal's cell has 108 sites, and meshes that are about as dense. A learned potential proposed the defect's forms and the hops between them, some of several atoms at once, within about 4.5 Å of the boundary. An optimiser of ours then relaxed on r²SCAN's forces the forms that might be lowest, and the forms and saddles of the lowest routes, aiming at 0.03 eV/Å, on 5 k-points and with a Gaussian smearing of 0.25 eV. Those runs had no spin. Hops in which atoms pass from site to site in a ring round the cell were left out. Each relaxed hop was traced from end to end, in steps that move no atom by more than about 1 Å, so a short one may have no points but its ends and its top. No frequencies were calculated. Each energy is a single point on 26 k-points, with a search for lower electronic states, extrapolated from a smearing of 0.15 eV. There the program solves a few k-points and interpolates to the rest, and the search's trials take a coarser mesh. The other methods are such single points on r²SCAN's deciding structures, on 26 k-points, scaled to their own volume of Au: PBEsol (330 eV, lengths × 0.9893) and RPBE (330 eV, lengths × 1.0183). Lengths, charges and moments are r²SCAN's. A route is a chain of hops that carries B on without end, at least partly along the named direction, and its migration barrier is its highest point over that defect's lowest form. Each activation energy counts from the lowest state in its own cell, so where the boundary binds the mover it can have a higher one than the crystal and still carry more. An activation energy adds the cost of forming that defect from the lowest state of B in the same cell, with the host's atoms taken from or given to the perfect crystal. B was made to travel only as an interstitial.", "known_errors": "In random cases without a gap, a second search, twice as hard and on another potential, changed the easiest direction's value by 0.03 eV on average (2% of the mean value), and by over 0.1 eV in 4 of 32, and the other direction's by 0.02 eV on average (1% of the mean value), and by over 0.1 eV in 3 of 32. In tests, mostly of metals' grain boundaries, a new search in a cell of about twice the area changed the easiest direction's value by 0.15 eV on average (8% of the mean value), and by over 0.1 eV in 7 of 12, and the other direction's by 0.13 eV on average (6% of the mean value), and by over 0.1 eV in 3 of 11. One ordered boundary or interface at 0 K isn't a real one, which is more disordered and has many routes.", "lab_check": "This sort missed its lab check, of activation energies in metals. Differences between guests in one metal were off by 0.41 eV, or 148% of their measured size. Differences between metals' self-diffusion were off by 0.50 eV, or 54% of their measured size. Most guests' measurements are of the triple product, which includes segregation, and were compared with the route's top over the guest in the perfect crystal. The median of three of our higher-energy boundaries stood for a polycrystal. Each was taken in its easiest direction, though a real polycrystal needs the harder ones too.", "clean_boundary": {"method": "r²SCAN", "crystal": "fcc", "sigma": 5, "disorientation_deg": 36.87, "energy_J_m2": 0.393, "excess_volume_A": 0.35, "work_of_separation_J_m2": 1.65, "roomiest_hole_radius_A": 2.23, "roomiest_hole_radius_in_the_bulk_A": 2.06, "repeat_in_coincidence_cells": 4, "found_by": "A search of 22,169 trials on interatomic potentials, ranked by the learned PET-MAD, varied the grains' slide, the boundary's number of atoms and its repeat, at the crystal's composition. r²SCAN relaxed the lowest candidates, and this is the lowest of those that ended soundly, or the simplest that ties with it. Another form lies within 3% of its energy."}, "in_the_perfect_crystal": [{"defect": "B on a site", "searched": {"PET-MAD": {"starts": 5, "forms": 1}, "r²SCAN": {"forms": 1}}, "forms": [{"form": "A", "B": {"neighbours_A": {"Au": [2.11, 2.11, 2.11, 2.12, 2.16]}, "next_atom_beyond_those_A": 3.52, "Voronoi_volume_A3": 13.3, "from_the_nearest_Au_site_A": 1.99, "Bader_charge_e": 0.54}, "over_the_lowest_form_eV": {"r²SCAN": 0.0}}], "lowest_form_over_the_lowest_state_of_B_here_eV": {"r²SCAN": 0.27, "PBEsol": 0.46, "RPBE": 0.2}}, {"defect": "B as an interstitial", "searched": {"PET-MAD": {"starts": 27, "forms": 3, "paths": 39}, "r²SCAN": {"forms": 3, "paths": 5}}, "forms": [{"form": "A", "B": {"neighbours_A": {"Au": [2.17, 2.17, 2.17, 2.17, 2.17, 2.18]}, "next_atom_beyond_those_A": 3.6, "Voronoi_volume_A3": 10.2, "Bader_charge_e": 0.44}, "over_the_lowest_form_eV": {"r²SCAN": 0.0}}, {"form": "B", "B": {"neighbours_A": {"Au": [2.05, 2.05, 2.05, 2.06]}, "next_atom_beyond_those_A": 3.4, "Voronoi_volume_A3": 12.8, "Bader_charge_e": 0.78}, "over_the_lowest_form_eV": {"r²SCAN": 0.51}}], "lowest_form_over_the_lowest_state_of_B_here_eV": {"r²SCAN": 0.0, "PBEsol": 0.0, "RPBE": 0.0}, "main_hops": [{"hop": 1, "between_forms": ["A", "B"], "atoms_that_move_A": [["B", 1.77]], "B_at_the_top": {"neighbours_A": {"Au": [2.04, 2.04, 2.05, 2.29]}, "next_atom_beyond_those_A": 2.79, "Voronoi_volume_A3": 11.9, "Bader_charge_e": 0.65}, "top_over_its_two_ends_eV": {"r²SCAN": [0.61, 0.1]}, "top_over_the_lowest_form_eV": {"r²SCAN": 0.61}}], "lowest_route_in_any_direction": {"hops_in_a_repeat": 2, "repeat_A": 2.91, "highest_hop": 1, "migration_barrier_eV": {"r²SCAN": 0.61, "PBEsol": 0.75, "RPBE": 0.59}}}], "at_the_boundary": [{"defect": "B on a site", "searched": {"PET-MAD": {"starts": 35, "forms": 22}, "r²SCAN": {"forms": 4}}, "forms": [{"form": "A", "B": {"height_A": 0.89, "neighbours_A": {"Au": [2.17, 2.19, 2.2, 2.21, 2.22, 2.29]}, "next_atom_beyond_those_A": 3.34, "Voronoi_volume_A3": 11.2, "from_the_nearest_Au_site_A": 1.92, "Bader_charge_e": 0.42}, "host_atoms_well_off_their_sites": 1, "over_the_lowest_form_eV": {"r²SCAN": 0.0}}, {"form": "B", "B": {"height_A": 0.91, "neighbours_A": {"Au": [2.18, 2.2, 2.22, 2.23, 2.26, 2.28]}, "next_atom_beyond_those_A": 3.39, "Voronoi_volume_A3": 11.5, "from_the_nearest_Au_site_A": 0.95, "Bader_charge_e": 0.42}, "host_atoms_well_off_their_sites": 1, "over_the_lowest_form_eV": {"r²SCAN": 0.01}}], "lowest_form_over_the_lowest_state_of_B_here_eV": {"r²SCAN": 0.19, "PBEsol": 0.27, "RPBE": 0.12}}, {"defect": "B as an interstitial", "searched": {"PET-MAD": {"starts": 132, "forms": 103, "paths": 766}, "r²SCAN": {"forms": 18, "paths": 13, "further_tops_looked_at": 86}}, "forms": [{"form": "A", "B": {"height_A": 0.98, "neighbours_A": {"Au": [2.19, 2.21, 2.21, 2.23, 2.26, 2.26]}, "next_atom_beyond_those_A": 3.26, "Voronoi_volume_A3": 11.4, "Bader_charge_e": 0.42}, "over_the_lowest_form_eV": {"r²SCAN": 0.0}}, {"form": "B", "B": {"height_A": 0.98, "neighbours_A": {"Au": [2.18, 2.2, 2.21, 2.23, 2.26, 2.26]}, "next_atom_beyond_those_A": 3.28, "Voronoi_volume_A3": 11.4, "Bader_charge_e": 0.42}, "host_atoms_well_off_their_sites": 4, "over_the_lowest_form_eV": {"r²SCAN": 0.01}}, {"form": "C", "B": {"height_A": 0.99, "neighbours_A": {"Au": [2.19, 2.2, 2.21, 2.23, 2.25, 2.26]}, "next_atom_beyond_those_A": 3.27, "Voronoi_volume_A3": 11.4, "Bader_charge_e": 0.42}, "host_atoms_well_off_their_sites": 4, "over_the_lowest_form_eV": {"r²SCAN": 0.02}}, {"form": "D", "B": {"height_A": 0.99, "neighbours_A": {"Au": [2.18, 2.21, 2.21, 2.23, 2.25, 2.27]}, "next_atom_beyond_those_A": 3.26, "Voronoi_volume_A3": 11.4, "Bader_charge_e": 0.42}, "over_the_lowest_form_eV": {"r²SCAN": 0.02}}, {"form": "E", "B": {"height_A": 0.57, "neighbours_A": {"Au": [2.15, 2.17, 2.23, 2.23, 2.32, 2.36]}, "next_atom_beyond_those_A": 3.07, "Voronoi_volume_A3": 11.4, "Bader_charge_e": 0.42}, "host_atoms_well_off_their_sites": 3, "over_the_lowest_form_eV": {"r²SCAN": 0.14}}, {"form": "F", "B": {"height_A": 0.58, "neighbours_A": {"Au": [2.16, 2.22, 2.23, 2.24, 2.31, 2.35]}, "next_atom_beyond_those_A": 3.13, "Voronoi_volume_A3": 11.9, "Bader_charge_e": 0.41}, "host_atoms_well_off_their_sites": 4, "over_the_lowest_form_eV": {"r²SCAN": 0.16}}, {"form": "G", "B": {"height_A": 0.78, "neighbours_A": {"Au": [2.16, 2.21, 2.27, 2.28, 2.29, 2.31]}, "next_atom_beyond_those_A": 3.06, "Voronoi_volume_A3": 11.8, "Bader_charge_e": 0.39}, "over_the_lowest_form_eV": {"r²SCAN": 0.25}}, {"form": "H", "B": {"height_A": 1.95, "neighbours_A": {"Au": [2.09, 2.1, 2.15, 2.24, 2.29]}, "next_atom_beyond_those_A": 3.21, "Voronoi_volume_A3": 12.7, "Bader_charge_e": 0.51}, "over_the_lowest_form_eV": {"r²SCAN": 0.27}}, {"form": "I", "B": {"height_A": 2.2, "neighbours_A": {"Au": [2.09, 2.09, 2.1, 2.14, 2.21]}, "next_atom_beyond_those_A": 3.43, "Voronoi_volume_A3": 12.2, "Bader_charge_e": 0.56}, "over_the_lowest_form_eV": {"r²SCAN": 0.28}}, {"form": "J", "B": {"height_A": 1.06, "neighbours_A": {"Au": [2.18, 2.19, 2.2, 2.21, 2.28, 2.42]}, "next_atom_beyond_those_A": 3.09, "Voronoi_volume_A3": 11.6, "Bader_charge_e": 0.42}, "over_the_lowest_form_eV": {"r²SCAN": 0.31}}], "lowest_form_over_the_lowest_state_of_B_here_eV": {"r²SCAN": 0.0, "PBEsol": 0.0, "RPBE": 0.0}, "main_hops": [{"hop": 1, "between_forms": ["E", "G"], "atoms_that_move_A": [["Au", 1.3], ["Au", 1.28], ["B", 1.24]], "B_at_the_top": {"height_A": 0.88, "neighbours_A": {"Au": [2.16, 2.2, 2.23, 2.24, 2.25, 2.63, 2.8]}, "next_atom_beyond_those_A": 3.42, "Voronoi_volume_A3": 11.8, "Bader_charge_e": 0.41}, "top_over_its_two_ends_eV": {"r²SCAN": [0.14, 0.03]}, "top_over_the_lowest_form_eV": {"r²SCAN": 0.28}}, {"hop": 2, "between_forms": ["C", "F"], "atoms_that_move_A": [["B", 2.66]], "B_at_the_top": {"height_A": 0.48, "neighbours_A": {"Au": [2.11, 2.12, 2.13, 2.15]}, "next_atom_beyond_those_A": 2.73, "Voronoi_volume_A3": 12.5, "Bader_charge_e": 0.52}, "top_over_its_two_ends_eV": {"r²SCAN": [0.28, 0.13]}, "top_over_the_lowest_form_eV": {"r²SCAN": 0.3}}, {"hop": 3, "between_forms": ["E", "A"], "atoms_that_move_A": [["B", 2.75], ["Au", 1.42], ["Au", 1.41], ["Au", 1.12], ["Au", 0.85]], "B_at_the_top": {"height_A": 0.57, "neighbours_A": {"Au": [2.16, 2.19, 2.24, 2.25, 2.29, 2.32]}, "next_atom_beyond_those_A": 3.11, "Voronoi_volume_A3": 11.6, "Bader_charge_e": 0.41}, "top_over_its_two_ends_eV": {"r²SCAN": [0.16, 0.3]}, "top_over_the_lowest_form_eV": {"r²SCAN": 0.3}}, {"hop": 4, "between_forms": ["F", "D"], "atoms_that_move_A": [["Au", 1.42], ["Au", 1.4], ["Au", 0.95], ["Au", 0.95]], "Au_at_the_top": {"height_A": 0.14, "neighbours_A": {"Au": [2.73, 2.75, 2.75, 2.76, 2.8, 2.83, 2.86, 2.89]}, "next_atom_beyond_those_A": 3.22, "Voronoi_volume_A3": 18.5, "Bader_charge_e": -0.03}, "top_over_its_two_ends_eV": {"r²SCAN": [0.14, 0.28]}, "top_over_the_lowest_form_eV": {"r²SCAN": 0.3}}, {"hop": 5, "between_forms": ["H", "D"], "atoms_that_move_A": [["B", 1.4]], "B_at_the_top": {"height_A": 1.62, "neighbours_A": {"Au": [2.08, 2.08, 2.11, 2.15]}, "next_atom_beyond_those_A": 2.84, "Voronoi_volume_A3": 13.0, "Bader_charge_e": 0.55}, "top_over_its_two_ends_eV": {"r²SCAN": [0.06, 0.31]}, "top_over_the_lowest_form_eV": {"r²SCAN": 0.33}}, {"hop": 6, "between_forms": ["J", "I"], "atoms_that_move_A": [["B", 1.67]], "B_at_the_top": {"height_A": 1.88, "neighbours_A": {"Au": [2.1, 2.11, 2.16, 2.17, 2.37, 2.5]}, "next_atom_beyond_those_A": 3.33, "Voronoi_volume_A3": 11.7, "Bader_charge_e": 0.47}, "top_over_its_two_ends_eV": {"r²SCAN": [0.1, 0.14]}, "top_over_the_lowest_form_eV": {"r²SCAN": 0.41}}, {"hop": 7, "between_forms": ["G", "J"], "atoms_that_move_A": [["B", 1.3]], "B_at_the_top": {"height_A": 0.93, "neighbours_A": {"Au": [2.15, 2.16, 2.2, 2.22, 2.37, 2.54]}, "next_atom_beyond_those_A": 2.85, "Voronoi_volume_A3": 11.6, "Bader_charge_e": 0.42}, "top_over_its_two_ends_eV": {"r²SCAN": [0.17, 0.1]}, "top_over_the_lowest_form_eV": {"r²SCAN": 0.41}}, {"hop": 8, "between_forms": ["H", "I"], "atoms_that_move_A": [["B", 1.88]], "B_at_the_top": {"height_A": 2.22, "neighbours_A": {"Au": [2.06, 2.09, 2.1, 2.2]}, "next_atom_beyond_those_A": 2.62, "Voronoi_volume_A3": 12.7, "Bader_charge_e": 0.56}, "top_over_its_two_ends_eV": {"r²SCAN": [0.16, 0.15]}, "top_over_the_lowest_form_eV": {"r²SCAN": 0.43}}], "lowest_route_along_[001]": {"hops_in_a_repeat": 9, "repeat_A": {"[001]": 8.25, "[1-20]": 0.0}, "highest_hop": 4, "migration_barrier_eV": {"r²SCAN": 0.3, "PBEsol": 0.32, "RPBE": 0.28}}, "lowest_route_along_[1-20]": {"hops_in_a_repeat": 14, "repeat_A": {"[001]": 0.0, "[1-20]": 9.22}, "highest_hop": 8, "migration_barrier_eV": {"r²SCAN": 0.43, "PBEsol": 0.56, "RPBE": 0.39}}}], "result": {"in the perfect crystal": {"carried_in_r²SCAN_by": "B as an interstitial", "activation_energy_eV": {"r²SCAN": 0.61, "PBEsol": 0.75, "RPBE": 0.59}}, "along [001]": {"carried_in_r²SCAN_by": "B as an interstitial", "activation_energy_eV": {"r²SCAN": 0.3, "PBEsol": 0.32, "RPBE": 0.28}}, "along [1-20]": {"carried_in_r²SCAN_by": "B as an interstitial", "activation_energy_eV": {"r²SCAN": 0.43, "PBEsol": 0.56, "RPBE": 0.39}}, "segregation_energy_eV_negative_if_bound": {"r²SCAN": -0.71, "PBEsol": -0.82, "RPBE": -0.54}, "easiest_top_over_the_lowest_state_in_the_perfect_crystal_eV": {"r²SCAN": -0.41, "PBEsol": -0.5, "RPBE": -0.26}, "easiest_direction_less_the_perfect_crystal_eV": {"r²SCAN": -0.31, "PBEsol": -0.43, "RPBE": -0.31}, "agreement": "The methods agree on the sign. In r²SCAN, PBEsol and RPBE the activation energy is lower along the boundary. They span 0.12 eV, or 28% of the largest.", "with_the_segregation_energy_counted": {"about": "That difference plus the segregation energy is the change in the activation energy of the flux of B, while it's dilute and in equilibrium with the perfect crystal. A strongly bound one soon fills its sites, and then gains less.", "easiest_direction_less_the_perfect_crystal_eV": {"r²SCAN": -1.01, "PBEsol": -1.25, "RPBE": -0.85}, "agreement": "The methods agree on the sign. In r²SCAN, PBEsol and RPBE that flux has a lower activation energy along the boundary. They span 0.40 eV, or 32% of the largest."}, "log10_rates": {"about": "The common logarithm of (kT/h) exp(−E/kT), per second, with that activation energy as E. The prefactor is assumed, and entropies and correlation are left out, so it may be off by a few powers of ten.", "at_100_C": {"easiest direction": {"r²SCAN": 8.8, "PBEsol": 8.6, "RPBE": 9.1, "spread": 0.5}, "perfect crystal": {"r²SCAN": 4.7, "PBEsol": 2.8, "RPBE": 4.9, "spread": 2.1}}, "at_400_C": {"easiest direction": {"r²SCAN": 10.9, "PBEsol": 10.8, "RPBE": 11.1, "spread": 0.3}, "perfect crystal": {"r²SCAN": 8.6, "PBEsol": 7.5, "RPBE": 8.7, "spread": 1.2}}}}, "structures": {"of": "B as an interstitial, at the boundary, relaxed in r²SCAN", "cell_A": [[8.249, 0.0, 0.0], [0.0, 9.2226, 0.0], [0.0, 0.0, 27.4484]], "boundary_at_z_A": 13.72, "symbols": "Au Au Au Au Au Au Au Au Au Au Au Au Au Au Au Au Au Au Au Au Au Au Au Au Au Au Au Au Au Au Au Au Au Au Au Au Au Au Au Au Au Au Au Au Au Au Au Au Au Au Au Au Au Au Au Au Au Au Au Au Au Au Au Au Au Au Au Au Au Au Au Au Au Au Au Au Au Au Au Au Au Au Au Au Au Au Au Au Au Au Au Au Au Au Au Au Au Au Au Au Au Au Au Au Au Au Au Au Au Au Au Au Au Au Au Au B", "lowest_form_A": [[4.62, 3.72, 0.49], [1.56, 3.72, 0.5], [7.22, 8.39, 0.56], [3.09, 1.33, 0.61], [7.22, 1.81, 1.34], [5.21, 6.38, 1.35], [0.98, 6.38, 1.35], [0.98, 1.77, 26.1], [5.21, 1.76, 26.1], [7.22, 6.43, 26.11], [3.09, 5.94, 26.84], [7.22, 3.78, 26.89], [1.56, 8.34, 26.95], [4.62, 8.33, 26.95], [5.07, 0.03, 2.18], [1.12, 0.02, 2.18], [7.22, 4.54, 2.21], [3.1, 4.75, 2.5], [5.13, 2.75, 3.11], [1.07, 2.75, 3.1], [3.1, 7.46, 3.14], [7.22, 7.36, 3.18], [3.1, 0.97, 4.0], [7.23, 0.9, 4.05], [5.22, 5.53, 4.14], [0.99, 5.53, 4.14], [1.05, 8.31, 4.99], [5.16, 8.3, 4.99], [7.23, 3.65, 5.01], [3.11, 3.65, 5.08], [5.18, 1.83, 5.88], [1.04, 1.83, 5.89], [3.11, 6.44, 5.93], [7.23, 6.45, 5.96], [3.11, -0.02, 6.82], [7.24, -0.01, 6.82], [1.05, 4.59, 6.87], [5.18, 4.59, 6.88], [1.06, 7.35, 7.76], [5.17, 7.37, 7.78], [7.24, 2.75, 7.78], [3.12, 2.74, 7.78], [5.19, 0.91, 8.62], [1.05, 0.91, 8.66], [3.13, 5.5, 8.71], [7.24, 5.51, 8.71], [7.29, 8.26, 9.58], [3.08, 8.24, 9.61], [1.05, 3.69, 9.6], [5.21, 3.63, 9.67], [1.08, 6.43, 10.57], [5.18, 6.37, 10.58], [7.21, 1.84, 10.55], [3.16, 1.81, 10.49], [5.19, 9.08, 11.24], [1.05, 0.05, 11.49], [7.2, 4.6, 11.5], [3.22, 4.53, 11.45], [7.33, 7.42, 12.4], [3.01, 7.51, 12.45], [1.08, 2.75, 12.25], [5.25, 3.24, 13.01], [1.11, 5.3, 13.2], [6.8, 0.89, 13.18], [3.58, 1.02, 13.14], [3.79, 5.38, 14.1], [6.76, 5.45, 14.23], [1.05, 1.01, 14.34], [5.23, 7.97, 14.27], [0.93, 7.46, 14.89], [3.12, 2.86, 15.15], [7.19, 2.82, 15.15], [3.22, 9.22, 15.89], [7.13, 9.22, 15.93], [0.98, 4.65, 15.97], [5.19, 4.53, 16.29], [3.1, 6.45, 16.77], [7.2, 6.5, 16.83], [5.15, 1.78, 16.95], [1.04, 1.88, 16.98], [5.16, 8.24, 17.78], [1.03, 8.31, 17.75], [3.05, 3.73, 17.91], [7.26, 3.7, 17.94], [7.22, 0.9, 18.73], [3.1, 0.91, 18.72], [1.04, 5.57, 18.77], [5.16, 5.57, 18.87], [3.09, 7.37, 19.6], [7.23, 7.38, 19.64], [5.15, 2.78, 19.71], [1.04, 2.77, 19.73], [5.16, 9.21, 20.56], [1.04, 9.21, 20.54], [7.23, 4.63, 20.66], [3.09, 4.63, 20.66], [7.22, 1.84, 21.49], [3.1, 1.84, 21.52], [1.03, 6.46, 21.55], [5.16, 6.47, 21.58], [3.09, 8.28, 22.35], [7.23, 8.27, 22.42], [5.15, 3.7, 22.48], [1.04, 3.7, 22.48], [0.98, 0.92, 23.29], [5.21, 0.92, 23.3], [7.22, 5.53, 23.41], [3.09, 5.6, 23.45], [7.22, 2.75, 24.27], [3.1, 2.86, 24.32], [1.06, 7.37, 24.34], [5.13, 7.38, 24.34], [3.09, 0.14, 24.94], [7.22, 9.15, 25.24], [1.12, 4.65, 25.27], [5.07, 4.65, 25.27], [3.13, 7.37, 14.7]], "top_of_the_easiest_route_A": [[4.62, 3.72, 0.49], [1.56, 3.72, 0.5], [7.22, 8.39, 0.56], [3.09, 1.33, 0.61], [7.22, 1.81, 1.34], [5.21, 6.38, 1.35], [0.98, 6.38, 1.35], [0.98, 1.77, 26.1], [5.21, 1.76, 26.1], [7.22, 6.43, 26.11], [3.09, 5.94, 26.84], [7.22, 3.78, 26.89], [1.56, 8.34, 26.95], [4.62, 8.33, 26.95], [5.07, 0.03, 2.18], [1.12, 0.03, 2.18], [7.22, 4.54, 2.2], [3.1, 4.75, 2.5], [5.14, 2.75, 3.11], [1.07, 2.75, 3.11], [3.1, 7.46, 3.13], [7.23, 7.36, 3.18], [3.1, 0.97, 4.0], [7.24, 0.9, 4.05], [5.23, 5.52, 4.14], [0.99, 5.53, 4.15], [1.06, 8.3, 4.98], [5.17, 8.3, 4.98], [7.24, 3.64, 5.01], [3.12, 3.65, 5.08], [5.18, 1.83, 5.88], [1.06, 1.82, 5.9], [3.12, 6.44, 5.9], [7.24, 6.45, 5.96], [3.12, -0.02, 6.81], [7.25, -0.01, 6.8], [1.05, 4.58, 6.87], [5.21, 4.57, 6.88], [1.08, 7.35, 7.75], [5.18, 7.36, 7.78], [7.25, 2.73, 7.8], [3.13, 2.72, 7.81], [5.2, 0.91, 8.61], [1.07, 0.91, 8.68], [3.15, 5.5, 8.64], [7.25, 5.51, 8.72], [7.29, 8.28, 9.52], [3.1, 8.26, 9.59], [1.05, 3.63, 9.6], [5.23, 3.62, 9.65], [1.15, 6.43, 10.54], [5.15, 6.36, 10.62], [7.22, 1.86, 10.64], [3.2, 1.78, 10.64], [5.19, 9.12, 11.25], [1.09, 0.11, 11.46], [7.3, 4.67, 11.5], [3.15, 4.48, 11.31], [7.36, 7.42, 12.2], [3.04, 7.63, 12.5], [1.03, 2.85, 12.39], [5.37, 3.02, 12.67], [1.47, 5.42, 13.3], [6.89, 0.71, 13.28], [4.01, 0.78, 13.59], [4.31, 5.44, 13.59], [7.05, 5.59, 14.27], [1.29, 0.89, 14.23], [5.11, 7.65, 15.01], [0.97, 7.48, 15.09], [3.05, 3.11, 14.75], [7.25, 2.89, 14.94], [3.09, 9.24, 16.13], [7.21, 9.32, 16.04], [1.03, 4.67, 15.99], [5.14, 4.57, 16.08], [3.1, 6.46, 16.78], [7.19, 6.43, 17.03], [5.13, 1.85, 16.81], [1.04, 1.92, 16.86], [5.15, 8.31, 17.86], [1.03, 8.3, 17.89], [3.08, 3.69, 17.77], [7.22, 3.66, 17.83], [7.21, 0.95, 18.74], [3.09, 0.97, 18.79], [1.07, 5.54, 18.77], [5.12, 5.54, 18.8], [3.09, 7.37, 19.66], [7.21, 7.39, 19.71], [5.14, 2.79, 19.67], [1.04, 2.79, 19.67], [5.16, 9.23, 20.59], [1.02, 9.24, 20.59], [7.22, 4.62, 20.6], [3.09, 4.61, 20.62], [7.22, 1.87, 21.49], [3.09, 1.86, 21.54], [1.03, 6.46, 21.55], [5.15, 6.46, 21.55], [3.09, 8.28, 22.38], [7.22, 8.28, 22.45], [5.15, 3.71, 22.46], [1.04, 3.71, 22.46], [0.97, 0.94, 23.31], [5.21, 0.93, 23.32], [7.22, 5.52, 23.39], [3.09, 5.59, 23.44], [7.22, 2.77, 24.27], [3.09, 2.87, 24.31], [1.06, 7.37, 24.34], [5.12, 7.37, 24.34], [3.09, 0.15, 24.95], [7.22, 9.16, 25.24], [1.12, 4.65, 25.26], [5.07, 4.65, 25.26], [7.16, 7.91, 14.3]]}, "run_times": ["search for forms and paths on the learned potential PET-MAD, 20 runs (108 to 117 atoms): 2 to 544 s each on 8 vCPUs (AMD EPYC, Intel Xeon).", "search for forms and paths on the learned potential PET-MAD (117 atoms): 5,538 s on 16 vCPUs (AMD EPYC).", "force constants on the learned potential PET-MAD, from which DFT's optimiser starts, 17 runs (116 to 117 atoms): 31 to 120 s each on 8 vCPUs (AMD EPYC, Intel Xeon).", "r²SCAN relaxations of forms, paths and saddles in the DFT code, 26 runs (116 to 117 atoms): 10 to 112 s each on one H100.", "r²SCAN single point, with a search for lower electronic states, in the DFT code, 25 runs (108 to 117 atoms): 32 to 47 s each on one H100.", "PBEsol stresses of the perfect crystal, for its lattice, in the DFT code (1 atoms): 5 s on 16 vCPUs (AMD EPYC).", "PBEsol single point, with a search for lower electronic states, in the DFT code, 12 runs (108 to 117 atoms): 17 to 23 s each on one H100.", "RPBE stresses of the perfect crystal, for its lattice, in the DFT code (1 atoms): 8 s on 16 vCPUs (AMD EPYC).", "RPBE single point, with a search for lower electronic states, in the DFT code, 12 runs (108 to 117 atoms): 12 to 25 s each on one H100.", "r²SCAN relaxations of forms, paths and saddles in the DFT code, 11 runs (108 to 117 atoms): 29 to 1,053 s each on 8 vCPUs (AMD EPYC 9755).", "r²SCAN single point, with a search for lower electronic states, in the DFT code (108 atoms): 30 s on one H200.", "PBEsol single point, with a search for lower electronic states, in the DFT code (108 atoms): 18 s on one H200.", "RPBE single point, with a search for lower electronic states, in the DFT code (108 atoms): 16 s on one H200."]}